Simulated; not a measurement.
{"formula": "GdTlPo2", "space_group": "R-3m", "property": "Mössbauer parameters", "of": {"nucleus": "155Gd"}, "method": {"name": "r²SCAN+rVV10", "program": "dft", "known_error": "In our tests its isomer shifts missed 17 measured ones by 0.02 mm/s on average, of a range of 0.7."}, "notes": ["The parameters are for atoms at rest. Velocities are for the γ ray of 86.5 keV. The coupling is eQVzz, for the ground level's tabulated quadrupole moment Q of +1270 mb (Stone, IAEA, INDC(NDS)-0833, 2021).", "The isomer shift is against a source in SmPd₃, from the density at the nucleus by a straight line that is fitted to the measured shifts of 17 sites. Thirteen of those sites are in closely related silicides, and none is in an oxide. In our tests on three metals, Vzz was 0.4 to 1.6 times the measured one.", "Spin–orbit coupling is left out, which can move the gradients at and beside Gd, Tl and Po. In our tests it moved some heavy elements' by next to nothing, and Bi's in Bi₂Se₃ by over half.", "The gradients are those of the magnetic state, whose order, uneven filling of the orbitals or slight distortion can give a site a gradient or an asymmetry that the structure's symmetry forbids.", "The remaining notes are on the crystal's structure and ground state.", "Nearly all the compounds of Po from which the hull is built are copies of like elements' compounds, so a missing competing phase is likelier than usual.", "The ground state's two gaps alone don't show whether spin–orbit coupling has inverted the bands.", "Without spin–orbit coupling, the gap in r²SCAN+rVV10 of a compound of Pb, Bi or Po can be far wider than the real one, as it is in PbTe and Bi₂Te₃.", "With spin–orbit coupling a gap in r²SCAN+rVV10 is usually too narrow, unless the bands are inverted, so it needn't be nearer the real one than the gap without.", "r²SCAN+rVV10 can choose the wrong magnetic order, or give one to a crystal that really has none."], "structure": {"cell": {"a": 4.54, "c": 24.64}, "sites": [["Gd", "3a", 0, 0, 0], ["Tl", "3b", 0, 0, 0.5], ["Po", "6c", 0, 0, 0.2592]], "relaxed_in": "r²SCAN+rVV10", "starting_structure": "a guess, made by putting other elements into another crystal's structure, with its cell estimated from like compounds, by learned potentials and a fit to DFT's volumes"}, "values": {"sites": {"Gd": {"isomer_shift_mm_per_s": 0.54, "quadrupole_coupling_mm_per_s": -0.32, "Vzz_1e21_V_per_m2": -0.72, "asymmetry": 0.17, "Vzz_axis": "along c"}}}, "ground_state": {"method": "r²SCAN+rVV10", "program": "dft", "energy_above_hull_meV_per_atom": 0, "magnetic_order": "antiferromagnetic"}, "notes_on_the_results": {"notes": ["No hyperfine field is given, since in our tests at Eu and Gd its contact part was 3 to 8 times the whole measured field."]}, "run_times": {"this_property": ["r²SCAN+rVV10 single point with electric field gradients (8 atoms, 128 k-points, spin-polarised): 65 s on 16 vCPUs (Intel Xeon)."]}}